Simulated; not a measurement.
{"property": "hyperfine couplings of a paramagnetic defect, as ESR and ENDOR would see them", "host": "zinc-blende InP", "formula": "InP", "defect": "Si on a site of In next to an interstitial H", "symbol": "Si_In–H_i", "charge": 1, "spin_S": "1/2", "method": "Every coupling is calculated by DFT, and not measured, in the plane-wave PAW program VASP 6.6.1 (a patched build), with the tensors as in Szász, Hornos, Marsman and Gali (Phys. Rev. B 88, 075202). Each is under its method's name: the screened hybrid HSE06; DD-PBE0, an unscreened hybrid with a share of 1/ε∞ = 0.103 of exact exchange (with ε∞ from r²SCAN in our DFT code); the meta-GGA r²SCAN; or the GGA PBEsol. With less exact exchange a trapped carrier tends to spread further. The cell has 216 sites, on r²SCAN's lattice from our DFT code, with one mean-value k-point, a cutoff of 400 eV and the PAW files H, In, P_GW and Si_GW. The starting structure and the spin came from an earlier search over sites, shapes and spins, in r²SCAN and HSE06 in our DFT code. HSE06 relaxed it at that spin, aiming at forces under 0.05 eV/Å. Each method was then made self-consistent at that one structure and spin, from HSE06's orbitals. To show the one k-point's error, which is probably smaller in the hybrids, PBEsol was also run on a 2×2×2 Monkhorst–Pack mesh. It leaves out the frozen core's polarisation at In, P and Si. No quadrupole coupling is given for In, as the field gradient there depends too much on the PAW file or on spin–orbit coupling. The calculation is scalar-relativistic, with no spin–orbit coupling, and so has no g shift and no orbital term. It has no vibrations either. Nuclear spins, moments and abundances are from EasySpin's table, after Stone (IAEA INDC(NDS)-0658 and 0650).", "lab_check": "For nuclei other than transition-metal guests' own, the method passed its check against 73 measured couplings of 45 centres: HSE06's median error in a coupling's size was 7%, with 65 within 30%. DD-PBE0's was 7%, r²SCAN's 10% and PBEsol's 19%. HSE06's median error in 16 measured quadrupole couplings' sizes was 8%, and 58 of 71 centres had the point group of their source's model. Signs weren't checked, and many of the measured values were read from abstracts or from others' tables. Another 8 measured centres have no finished calculation.", "known_error": "In tests in HSE06 on a few centres, the largest coupling of the atom with the most spin changed by up to 7% in a cell twice as large (5 centres, in SiC, AlN, Si₃N₄ and HfO₂), by up to 3% with a higher cutoff and finer grids (9 centres), and by under 1% when relaxed further (10). In the first two of those tests, weaker couplings changed by up to 11% and 6%. All of those were at the Γ point. For five more centres in smaller cells of InGaZnO₄, In₂O₃ and ZnO, three of them at a mean-value point, the higher cutoff and finer grids changed none by over 4%. In narrower gaps the spin reaches further, and the errors are larger: for Se⁺ in Si, in PBEsol, 512 sites on a mesh changed the nearest Si's coupling by about 20%, and a weaker one by over a factor of two. Each PAW file was tested on a few small radicals or free ions, against all-electron X2C in PySCF in the same functional, with the coupling's operator by our own code. Each isotope below has VASP's error in a for the worst test with s-like spin, and for the worst with pure p or d spin, whose a comes from polarisation alone, where there was such a test. Those errors are percentages of the all-electron HSE06 value, and a positive one lies on the side away from zero. With p or d spin, much of r²SCAN's and PBEsol's difference from HSE06 in a is this error in the core's treatment, so b and the atoms' spins compare the functionals more fairly. The field gradients weren't tested in that way. Quadrupole couplings of B, Zn, Ga, Ge and In may be somewhat off. Searching 61 defects again, with three times the random moves, found a lower state at 7 of their 183 stable charges (4%).", "definitions": "Couplings are for H = S·A·I, with the state's whole spin S, and include the sign of the isotope's magnetic moment. The isotropic part a is the contact term. The axial part b is half of the dipolar principal value of largest size, so an axial tensor has a + 2b along its axis and a − b across it. At g = 2, 28.0 MHz splits a line by 1 mT. Vzz is the electric field gradient's principal value of largest size, and η is |Vxx − Vyy|/|Vzz|. In the methods other than HSE06, b and Vzz are from the principal values whose axes lie nearest to HSE06's. An atom's spin is the net spin, in electrons, of all the space that is nearer to it than to any other atom, so a vacancy's is shared among its neighbours. The parts by angular momentum are those within its PAW sphere, which misses much of a diffuse orbital and can take in some of a neighbour's. Places are in Å from the defect's middle. They and the axes are in the Cartesian frame of the primitive cell below. A small v is a vacancy.", "notes": ["In the search this charge was never the lowest, at any Fermi level in the gap, so it would be seen only out of equilibrium, as after light or irradiation."], "structure_in_HSE06": {"in_words": "One H lies between the sites, with 1 P at 1.58 Å and 1 Si at 1.75 Å. One Si lies 0.39 Å from a 4-fold site of In, with 1 H at 1.75 Å and 3 P at 2.27 Å. Those two atoms are 1.75 Å apart.", "atoms_as_element_x_y_z_spin": ["H -0.51 -0.51 0.51 0.15", "Si 0.51 0.51 -0.51 0.25", "P -1.43 -1.41 1.42 0.30", "P 1.70 -1.01 -1.71 0.04", "P 1.70 1.71 1.01 0.04", "P -1.01 1.70 -1.70 0.04", "In 0.27 -2.76 2.76 0.00", "In -2.77 -2.76 -0.28 0.00", "In -2.77 0.28 2.76 0.00"]}, "spin_on_all_atoms_by_element": {"HSE06": {"H": 0.15, "In": 0.1, "P": 0.51, "Si": 0.25}, "DD-PBE0": {"H": 0.15, "In": 0.11, "P": 0.51, "Si": 0.24}, "r²SCAN": {"H": 0.15, "In": 0.09, "P": 0.51, "Si": 0.25}, "PBEsol": {"H": 0.14, "In": 0.12, "P": 0.52, "Si": 0.22}, "PBEsol on the mesh": {"H": 0.14, "In": 0.12, "P": 0.52, "Si": 0.22}}, "isotopes": {"²⁹Si": {"I": "1/2", "γ/2π_MHz/T": -8.465, "natural_abundance_percent": 4.6832, "tests_on_radicals": {"with s-like spin": {"all_electron_a_in_HSE06_MHz": -416, "VASP's_error_percent": {"HSE06": 1, "r²SCAN": -5, "PBEsol": 2}}, "with pure p spin": {"all_electron_a_in_HSE06_MHz": -145, "VASP's_error_percent": {"HSE06": 3, "r²SCAN": -15, "PBEsol": 8}}, "VASP's_error_in_b_in_HSE06_percent": -1}}, "¹H": {"I": "1/2", "γ/2π_MHz/T": 42.577, "natural_abundance_percent": 99.9885, "tests_on_radicals": {"with s-like spin": {"all_electron_a_in_HSE06_MHz": 1440, "VASP's_error_percent": {"HSE06": 0, "r²SCAN": 1, "PBEsol": 0}}}}, "³¹P": {"I": "1/2", "γ/2π_MHz/T": 17.251, "natural_abundance_percent": 100.0, "tests_on_radicals": {"with s-like spin": {"all_electron_a_in_HSE06_MHz": 1159, "VASP's_error_percent": {"HSE06": 2, "r²SCAN": -4, "PBEsol": 3}}, "with pure p spin": {"all_electron_a_in_HSE06_MHz": 131, "VASP's_error_percent": {"HSE06": 14, "r²SCAN": -21, "PBEsol": 31}}, "VASP's_error_in_b_in_HSE06_percent": -1}}, "¹¹⁵In": {"I": "9/2", "γ/2π_MHz/T": 9.386, "Q_barn": 0.77, "natural_abundance_percent": 95.71, "tests_on_radicals": {"with s-like spin": {"all_electron_a_in_HSE06_MHz": 3007, "VASP's_error_percent": {"HSE06": -1, "r²SCAN": 1, "PBEsol": 4}}, "with pure p spin": {"all_electron_a_in_HSE06_MHz": -489, "VASP's_error_percent": {"HSE06": 8, "r²SCAN": 53, "PBEsol": 2}}, "VASP's_error_in_b_in_HSE06_percent": 2}}}, "about_the_shells": "No symmetry was imposed on the runs. The approximate point group has those of the crystal's operations that keep the nearby atoms within 0.07 Å (0.2 Å in a flexible network, if its bonds match), and the main spins and their couplings within 15%, in HSE06 or on a mesh if one was run. Spins and tensors are averaged over it, since the supercell and its k-point often have less symmetry than the defect. Where they split like nuclei by more than that, the group found is too low. A shell is the nuclei of one element that lie about as far from the defect's middle and whose principal values match within about 5% of the largest, by symmetry or by chance. Its values are their mean, and its place, neighbours and axis are those of one of them. Only the defect's own atoms, those with the most spin and the most strongly coupled are given, and none that lies nearly as close to the defect's image in the next cell. The values are for one frozen structure, whose spin can be gathered on fewer atoms than ESR finds. A real centre that hops or tunnels between like distortions shows their average, and one on another of the host's sites may differ.", "approximate_point_group": "C3v", "shells": [{"nucleus": "²⁹Si", "count": 1, "role": "the defect's own", "place_Å": "0.51 0.51 -0.51", "from_the_nearest_atom_with_the_most_spin_Å": 3.33, "neighbours": "1 H at 1.75 Å and 3 P at 2.27 Å", "spin_on_each_atom": {"HSE06": 0.248, "DD-PBE0": 0.236, "r²SCAN": 0.248, "PBEsol": 0.218, "PBEsol on the mesh": 0.22}, "spin_in_its_sphere_in_HSE06": {"s": 0.043, "p": 0.135, "d": 0.001}, "isotropic_a_MHz": {"HSE06": -382, "DD-PBE0": -358, "r²SCAN": -404, "PBEsol": -336, "PBEsol on the mesh": -334}, "axial_b_MHz": {"HSE06": -44.7, "DD-PBE0": -42.2, "r²SCAN": -43.6, "PBEsol": -38.0, "PBEsol on the mesh": -38.4}, "principal_values_in_HSE06_MHz": [-471, -337, -337], "axis_of_b_in_HSE06": "-0.58 -0.58 0.58"}, {"nucleus": "¹H", "count": 1, "role": "the defect's own", "place_Å": "-0.51 -0.51 0.51", "from_the_nearest_atom_with_the_most_spin_Å": 1.58, "neighbours": "1 P at 1.58 Å and 1 Si at 1.75 Å", "spin_on_each_atom": {"HSE06": 0.149, "DD-PBE0": 0.147, "r²SCAN": 0.147, "PBEsol": 0.141, "PBEsol on the mesh": 0.141}, "spin_in_its_sphere_in_HSE06": {"s": -0.021, "p": 0.014}, "isotropic_a_MHz": {"HSE06": -85.3, "DD-PBE0": -63.1, "r²SCAN": -76.7, "PBEsol": -30.8, "PBEsol on the mesh": -31.3}, "axial_b_MHz": {"HSE06": 26.9, "DD-PBE0": 24.9, "r²SCAN": 26.3, "PBEsol": 22.0, "PBEsol on the mesh": 22.1}, "principal_values_in_HSE06_MHz": [-112, -112, -31.4], "axis_of_b_in_HSE06": "-0.58 -0.58 0.58"}, {"nucleus": "³¹P", "count": 1, "role": "the one with the most spin in HSE06", "place_Å": "-1.43 -1.41 1.42", "neighbours": "1 H at 1.58 Å and 3 In at 2.55 Å", "spin_on_each_atom": {"HSE06": 0.303, "DD-PBE0": 0.287, "r²SCAN": 0.301, "PBEsol": 0.261, "PBEsol on the mesh": 0.262}, "spin_in_its_sphere_in_HSE06": {"s": 0.02, "p": 0.197, "d": -0.002}, "isotropic_a_MHz": {"HSE06": 341, "DD-PBE0": 303, "r²SCAN": 361, "PBEsol": 300, "PBEsol on the mesh": 289}, "axial_b_MHz": {"HSE06": 126, "DD-PBE0": 120, "r²SCAN": 122, "PBEsol": 107, "PBEsol on the mesh": 108}, "principal_values_in_HSE06_MHz": [594, 214, 214], "axis_of_b_in_HSE06": "-0.58 -0.58 0.58"}, {"nucleus": "¹¹⁵In", "count": 3, "place_Å": "3.27 3.27 -0.34", "from_the_nearest_atom_with_the_most_spin_Å": 6.86, "neighbours": "4 P at 2.54 to 2.59 Å", "spin_on_each_atom": {"HSE06": 0.017, "DD-PBE0": 0.018, "r²SCAN": 0.017, "PBEsol": 0.019, "PBEsol on the mesh": 0.018}, "spin_in_its_sphere_in_HSE06": {"s": 0.005, "p": 0.011, "d": 0.003}, "isotropic_a_MHz": {"HSE06": 115, "DD-PBE0": 121, "r²SCAN": 125, "PBEsol": 131, "PBEsol on the mesh": 127}, "axial_b_MHz": {"HSE06": 7.65, "DD-PBE0": 7.58, "r²SCAN": 7.81, "PBEsol": 7.39, "PBEsol on the mesh": 7.28}, "principal_values_in_HSE06_MHz": [130, 108, 107], "axis_of_b_in_HSE06": "-0.48 -0.48 0.73"}, {"nucleus": "³¹P", "count": 3, "place_Å": "-1.01 1.70 -1.70", "from_the_nearest_atom_with_the_most_spin_Å": 4.43, "neighbours": "1 Si at 2.27 Å and 3 In at 2.60 to 2.64 Å", "spin_on_each_atom": {"HSE06": 0.037, "DD-PBE0": 0.038, "r²SCAN": 0.035, "PBEsol": 0.04, "PBEsol on the mesh": 0.04}, "spin_in_its_sphere_in_HSE06": {"s": 0.002, "p": 0.011, "d": 0.003}, "isotropic_a_MHz": {"HSE06": 28.5, "DD-PBE0": 27.6, "r²SCAN": 36.7, "PBEsol": 28.1, "PBEsol on the mesh": 25.4}, "axial_b_MHz": {"HSE06": 10.8, "DD-PBE0": 11.1, "r²SCAN": 10.5, "PBEsol": 11.0, "PBEsol on the mesh": 10.9}, "principal_values_in_HSE06_MHz": [50.2, 19.7, 15.6], "axis_of_b_in_HSE06": "0.17 -0.70 0.70"}, {"nucleus": "¹¹⁵In", "count": 3, "place_Å": "0.27 -2.76 2.76", "from_the_nearest_atom_with_the_most_spin_Å": 2.55, "neighbours": "4 P at 2.54 to 2.55 Å", "spin_on_each_atom": {"HSE06": 0.004, "DD-PBE0": 0.004, "r²SCAN": 0.002, "PBEsol": 0.006, "PBEsol on the mesh": 0.005}, "spin_in_its_sphere_in_HSE06": {"s": -0.002, "p": -0.003, "d": 0.004}, "isotropic_a_MHz": {"HSE06": -43.1, "DD-PBE0": -37.8, "r²SCAN": -43.4, "PBEsol": -31.6, "PBEsol on the mesh": -33.2}, "axial_b_MHz": {"HSE06": -1.55, "DD-PBE0": -1.16, "r²SCAN": -2.12, "PBEsol": -0.73, "PBEsol on the mesh": -0.64}, "principal_values_in_HSE06_MHz": [-46.2, -42.5, -40.7], "axis_of_b_in_HSE06": "0.22 -0.69 0.69"}, {"nucleus": "³¹P", "count": 3, "place_Å": "4.70 -1.19 -4.71", "from_the_nearest_atom_with_the_most_spin_Å": 8.67, "neighbours": "4 In at 2.55 to 2.56 Å", "spin_on_each_atom": {"HSE06": 0.014, "DD-PBE0": 0.015, "r²SCAN": 0.015, "PBEsol": 0.017, "PBEsol on the mesh": 0.017}, "spin_in_its_sphere_in_HSE06": {"s": 0.001, "p": 0.007}, "isotropic_a_MHz": {"HSE06": 27.1, "DD-PBE0": 28.9, "r²SCAN": 32.5, "PBEsol": 34.9, "PBEsol on the mesh": 33.2}, "axial_b_MHz": {"HSE06": 4.56, "DD-PBE0": 4.92, "r²SCAN": 4.96, "PBEsol": 5.28, "PBEsol on the mesh": 5.44}, "principal_values_in_HSE06_MHz": [36.2, 22.7, 22.3], "axis_of_b_in_HSE06": "-0.63 0.45 0.63"}, {"nucleus": "¹¹⁵In", "count": 3, "place_Å": "-5.67 -5.66 -0.28", "from_the_nearest_atom_with_the_most_spin_Å": 6.23, "neighbours": "4 P at 2.55 to 2.56 Å", "spin_on_each_atom": {"HSE06": 0.004, "DD-PBE0": 0.005, "r²SCAN": 0.004, "PBEsol": 0.005, "PBEsol on the mesh": 0.005}, "spin_in_its_sphere_in_HSE06": {"s": 0.001, "p": 0.003}, "isotropic_a_MHz": {"HSE06": 27.8, "DD-PBE0": 31.4, "r²SCAN": 31.3, "PBEsol": 39.6, "PBEsol on the mesh": 32.8}, "axial_b_MHz": {"HSE06": 1.98, "DD-PBE0": 2.06, "r²SCAN": 2.18, "PBEsol": 2.17, "PBEsol on the mesh": 2.13}, "principal_values_in_HSE06_MHz": [31.8, 25.9, 25.8], "axis_of_b_in_HSE06": "0.49 0.49 0.72"}], "agreement_between_methods": {"about": "Each is against HSE06. The overlap is 1 − Σ|s − s′|/Σ(|s| + |s′|) over all atoms, and is 1 where their spins are the same. The counts and the mean are over the shells above that have a principal value of 5 MHz or more in HSE06, and the mean is of the changes' sizes, in the principal value whose axis lies nearest to that of HSE06's largest.", "DD-PBE0": {"overlap_of_the_atoms'_spins": 0.97, "shells_with_the_same_sign_of_a": "8 of 8", "same_strongest_shell": true, "mean_change_in_the_largest_principal_value_percent": 9}, "r²SCAN": {"overlap_of_the_atoms'_spins": 0.98, "shells_with_the_same_sign_of_a": "8 of 8", "same_strongest_shell": true, "mean_change_in_the_largest_principal_value_percent": 9}, "PBEsol": {"overlap_of_the_atoms'_spins": 0.92, "shells_with_the_same_sign_of_a": "8 of 8", "same_strongest_shell": true, "mean_change_in_the_largest_principal_value_percent": 23}}, "host_crystal": {"space_group": "F-43m", "primitive_cell_Å": ["2.9534 -2.9534 0.0000", "-2.9534 0.0000 -2.9533", "2.9534 2.9534 0.0000"], "supercell_matrix": [[-3, -6, -3], [-3, 0, 3], [-3, 0, -3]], "nearest_image_Å": 17.7}, "run_times": ["a rough start in PBEsol or PBEsol+U, an HSE06 relaxation, and the couplings in HSE06 and then in the three other methods, and in PBEsol on a mesh, in VASP (217 atoms): 14,128 s on 32 vCPUs (Intel Xeon)."]}